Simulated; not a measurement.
{"formula": "Y2Cu2Ga3", "space_group": "C2/m", "property": "plasma frequency and Fermi velocity", "method": {"name": "r²SCAN", "program": "The DFT code and BoltzTraP2 26.3.1", "known_error": "In our tests on 28 metals, its plasma frequencies missed the measured ones by 13% in the median and were mostly too high, most of all in the magnets Fe and FeSn, at 1.7 and 2.6 times the measured."}, "notes": ["BoltzTraP2 interpolated the bands from 3302 irreducible k-points. The sums over the Fermi surface are at 300 K, without spin–orbit coupling. The plasma frequency is Drude's, unscreened. All electrons are taken to have one mean free path λ, which isn't calculated. Correlations that make electrons heavier are left out."], "values": {"plasma_frequency_eV": 3.69, "rms_fermi_velocity_1e5_m_per_s": 4.93, "resistivity_times_mean_free_path_1e-16_ohm_m2": 19.4, "lowest_plasma_frequency_eV": 3.16, "highest_plasma_frequency_eV": 4.18, "resistivity_times_mean_free_path_along_best_axis_1e-16_ohm_m2": 15.6, "resistivity_times_mean_free_path_along_worst_axis_1e-16_ohm_m2": 24.0}, "structure": {"cell": {"a": 10.23, "b": 4.185, "c": 6.521, "beta": 114.75}, "sites": [["Y", "4i", 0.3498, 0, 0.2227], ["Cu", "4i", 0.3561, 0, 0.7542], ["Ga", "2a", 0, 0, 0], ["Ga", "4i", 0.1056, 0, 0.4333]], "relaxed_in": "r²SCAN", "starting_structure": "a calculated one from the Alexandria database"}, "ground_state": {"method": "r²SCAN", "program": "dft", "energy_above_hull_meV_per_atom": 75, "magnetic_order": "none"}, "notes_on_the_results": {"notes": ["The plasma frequency is 4.18 eV along a, 3.66 along b and 3.16 normal to the ab plane, with a root mean square of 3.69. On their own k-mesh, these sums have 0.39 states per eV and atom at the Fermi level.", "The resistivity times λ is 15.6 × 10⁻¹⁶ Ω m² at 3° from a, 20.6 along b and 24.0 at 3° from the normal to the ab plane, with a harmonic mean of 19.4.", "The remaining notes are on the crystal's structure and ground state.", "Another structure of this formula, one from Alexandria in space group Cmcm, lies 41 meV per atom below the crystal."]}, "run_times": {"this_property": ["r²SCAN single point with band energies, 8 runs (7 atoms, 392 k-points): from 9 s to 21 s (both of those: bands at 320 k-points) on 16 vCPUs, summing to 2.1 min.", "BoltzTraP2, band interpolation and Boltzmann transport, 3 runs (7 atoms, 6 bands): from 5 s (164 irreducible k-points) to 10 s (1,214 irreducible k-points) on 4 vCPUs (AMD EPYC), summing to 21 s.", "BoltzTraP2, band interpolation and Boltzmann transport (7 atoms, 6 bands, 3,302 irreducible k-points): 37 s on 32 vCPUs (AMD EPYC).", "Together these used 56 vCPU-minutes."]}}